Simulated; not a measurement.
{"material": "amorphous SiO₂/largely crystalline HfO₂ with an oxide layer of 50% Dy and 50% Hg", "family": "dipole layers between amorphous silica and largely crystalline hafnia", "design": {"dopant": "Hg", "codopant": "Dy", "share": 50}, "added_cations_1e14_per_cm2": {"Dy": 3.63, "Hg": 3.63}, "method": "Learned potentials made this structure. NEP89 quenched the two films, and PET-MAD relaxed them, and then, with every mass set to 25 u, melted the middle of the stack at 5000 K, held it at 3200 K for 4.5 ps, cooled it to 1400 K in 9 ps and then to 100 K, and relaxed it. r²SCAN in our DFT code at 500 eV (PAW, Γ point, dipole correction) then relaxed it for up to 12 steps, towards 0.12 eV/Å. Atoms tagged 0 stayed where the potentials put them, and those tagged 2 moved as one body. The undoped stacks' and crystalline oxides' values were calculated beforehand in our DFT code, with the same PAW files. A threshold shift is the vacuum step of a blank, which is the same stack with a layer of HfO₂, less this stack's. The learned potential is poor for open 4f shells, so it melted Y in place of Dy, and only the DFT relaxation tells the two apart. There Dy is trivalent, with its 4f electrons held in the core, so their levels are left out of the gap.", "check_against_measurements": "This method missed its check: for six elements, differences between mean shifts were 0.32 V off, where 0.25 was allowed and predicting no change gives 0.44. That supports a large change's direction, and not its size. The other quantities are unchecked. Measured with Dy alone, in other stacks: about −0.25 V from a 1 nm cap, of which an unknown share reached the interface (Van Elshocht et al., Journal of Vacuum Science and Technology B 27, 209, 2009). No measured shift was compared for Hg.", "limits": "There is no silicon channel, gate metal or fixed charge, and the layer was put at the interface by hand. The potentials have no explicit long-range electrostatics. PET-MAD's energies favour large dipoles more than r²SCAN's do, so it probably exaggerates differences between layers. The slab's free faces can set its gap. The melt's height is fixed by an assumed volume for each oxide, which the added thickness mostly repeats.", "note": "This is one small glass. Its step scatters from glass to glass by 0.6 to 1.2 V, depending on the layer, so only the mean of many is a prediction. A state's shares are as our DFT code divides it among the atoms, and another division would give other shares.", "caution": "Some of these results are doubtful; see the notes after them.", "zero_of_the_shifts": "The blank only adds HfO₂ to HfO₂, which should shift nothing, yet its vacuum step lies 0.26 ± 0.05 V from that of the stack with no layer, for an unknown cause. So the zero of these shifts is unsure by about that much, and those from the blank were mostly more negative than the measured ones.", "r2SCAN": {"vacuum_step_hafnia_less_silica_eV": -1.094, "slab_gap_eV": 2.519, "highest_filled_state_shares": {"Si": 0.0, "O": 0.95, "Hf": 0.05, "Hg": 0.0, "Dy": 0.0}, "lowest_empty_state_shares": {"Si": 0.01, "O": 0.94, "Hf": 0.05, "Hg": 0.0, "Dy": 0.0}, "threshold_shift_V": -0.432, "largest_force_left_eV_per_angstrom": 1.427, "dopants": {"Dy": {"effective_coordination_number": 5.5, "oxygen_bond_angstrom": 2.254, "share_of_its_oxygens_on_Si": 0.45, "share_of_its_oxygens_on_Hf": 0.85}, "Hg": {"effective_coordination_number": 1.61, "oxygen_bond_angstrom": 2.047, "share_of_its_oxygens_on_Si": 0.71, "share_of_its_oxygens_on_Hf": 0.29}}, "Si_O_Si_bridges": 40, "oxygens_on_one_Si": 16, "O_O_bonds": 0}, "structure_from_the_learned_potentials": {"cell_angstrom": [10.5, 10.5, 29.0], "elements": "Si Si O O Si O Si O Si Si O O O O O O Si O O Si O O Si O O O O O Si O O O O Si O O Si Si O O Si O Si Si O O Si Si O O O O O O Si O O O O O O O Si O O Si O Si Si O O Si O O O Hf Hf O Hf Hf O Hf Hf O O O O O O Hf O O O O O O O O O Hf Hf O O O Hf Hf O O O Hf O O O O Hf O Hf O O Hf Hf O Hf Hf Hf Hf O O O O O Hf O Hf O O O O O Hf O O O Hf Hg Dy O Dy Hg Hg O O O Hg O Dy O O O Dy O O", "tags": "101011110001111000100001101100000001100111100011101010011100011000010001112212221112122122111221222121121112122221211122121121211122221121211122111111111111111111", "positions_angstrom": [[4.861, 3.79, 16.191], [3.743, 7.962, 6.099], [6.571, 6.451, 15.57], [6.683, 7.696, 7.994], [6.345, 5.507, 14.274], [1.176, 7.811, 9.442], [6.114, 7.578, 11.822], [2.706, 5.643, 9.15], [7.82, 4.75, 7.152], [2.595, 2.684, 7.429], [5.491, 1.182, 6.266], [10.337, 0.775, 13.478], [1.307, 0.213, 18.411], [2.872, 10.376, 12.351], [6.78, 9.8, 9.829], [7.615, 5.301, 8.671], [2.109, 6.927, 8.409], [10.08, 1.79, 8.265], [6.142, 6.763, 10.414], [6.416, 6.373, 8.879], [4.412, 10.348, 8.228], [3.906, 3.559, 7.748], [4.159, 0.345, 6.691], [5.945, 6.502, 13.026], [3.498, 9.375, 19.761], [9.396, 4.462, 6.989], [7.519, 4.506, 13.777], [4.705, 0.577, 10.715], [6.806, 7.455, 6.382], [1.114, 6.364, 7.277], [6.284, 1.548, 8.762], [2.072, 2.208, 8.865], [2.573, 7.153, 5.247], [4.028, 4.717, 8.869], [5.128, 5.672, 8.216], [0.581, 3.617, 10.173], [10.044, 8.083, 9.527], [6.64, 1.864, 7.197], [7.368, 5.939, 6.127], [10.062, 4.151, 14.299], [9.662, 1.307, 12.114], [6.072, 2.658, 16.362], [7.988, 9.643, 10.935], [9.496, 8.738, 6.454], [3.752, 9.564, 5.799], [1.523, 3.654, 6.755], [4.481, 10.252, 12.106], [0.565, 2.161, 9.529], [4.443, 4.082, 10.281], [0.493, 5.216, 5.059], [5.072, 4.549, 14.713], [6.892, 3.44, 6.92], [9.062, 2.83, 12.322], [9.544, 8.254, 8.016], [1.056, 6.641, 5.685], [9.242, 6.944, 10.331], [9.453, 9.389, 10.267], [0.182, 1.237, 10.815], [3.296, 7.754, 7.664], [2.926, 1.389, 6.538], [8.011, 1.134, 6.799], [8.278, 0.479, 11.784], [8.72, 3.407, 13.824], [10.473, 7.84, 5.502], [5.292, 7.533, 5.767], [9.605, 1.288, 6.771], [10.063, 10.273, 6.389], [5.532, 0.266, 9.381], [0.107, 3.94, 6.051], [7.954, 8.522, 5.912], [10.096, 2.412, 5.663], [2.722, 9.905, 18.412], [8.626, 2.369, 19.703], [0.442, 9.552, 15.74], [1.936, 4.114, 22.124], [8.655, 0.613, 23.506], [7.715, 2.44, 17.842], [4.654, 7.618, 21.93], [3.409, 0.615, 23.515], [6.07, 2.364, 22.405], [5.714, 9.462, 16.125], [1.0, 7.725, 16.344], [9.945, 0.753, 15.555], [9.906, 4.117, 21.919], [9.547, 1.364, 17.598], [9.905, 0.616, 21.923], [4.705, 2.368, 23.882], [6.022, 9.372, 20.321], [4.654, 0.619, 21.927], [0.822, 5.865, 22.405], [6.749, 3.932, 18.778], [4.979, 4.959, 17.353], [0.638, 2.342, 20.288], [9.904, 7.616, 21.92], [1.935, 7.617, 22.125], [3.046, 3.799, 19.03], [9.953, 2.368, 23.88], [7.513, 9.366, 23.929], [7.512, 5.861, 23.934], [7.326, 9.331, 17.596], [6.07, 9.365, 22.407], [8.771, 5.848, 19.579], [0.717, 7.391, 18.361], [2.262, 2.365, 23.941], [9.67, 7.797, 19.571], [10.082, 0.642, 19.615], [3.702, 0.752, 18.2], [2.263, 9.366, 23.94], [0.413, 9.343, 20.37], [3.407, 7.615, 23.517], [7.184, 0.615, 22.114], [4.655, 4.122, 21.93], [1.934, 0.615, 22.127], [8.647, 4.149, 17.005], [0.822, 2.365, 22.409], [5.428, 2.402, 20.302], [9.726, 4.087, 19.86], [5.916, 5.974, 20.301], [9.954, 9.361, 23.88], [8.658, 7.611, 23.506], [1.878, 5.543, 18.715], [7.511, 2.362, 23.928], [5.07, 0.557, 19.706], [4.832, 7.704, 19.855], [0.821, 9.364, 22.408], [10.449, 4.664, 16.18], [7.185, 4.115, 22.115], [3.565, 6.296, 19.379], [6.583, 0.688, 18.324], [10.024, 6.531, 15.802], [7.181, 7.613, 22.122], [3.407, 4.115, 23.516], [9.953, 5.862, 23.877], [8.658, 4.112, 23.504], [0.716, 5.654, 20.346], [0.815, 2.355, 15.827], [4.704, 5.866, 23.891], [8.159, 10.285, 16.018], [2.261, 5.866, 23.936], [4.926, 4.308, 19.578], [8.678, 9.661, 19.25], [8.495, 7.72, 17.81], [4.706, 9.368, 23.886], [6.067, 5.863, 22.413], [3.261, 3.454, 11.857], [7.316, 5.844, 17.73], [8.339, 2.119, 14.778], [4.615, 7.65, 16.201], [2.478, 9.018, 13.732], [2.026, 2.797, 14.029], [5.83, 7.761, 18.093], [5.334, 0.386, 13.294], [2.858, 8.733, 17.313], [10.002, 5.177, 10.297], [1.777, 5.623, 16.698], [2.025, 2.331, 17.754], [3.466, 2.997, 16.184], [7.481, 8.459, 11.935], [2.581, 7.506, 15.015], [6.392, 0.785, 15.073], [4.874, 8.642, 11.887], [0.457, 4.041, 18.213]]}, "structure_after_r2SCAN": {"cell_angstrom": [10.5, 10.5, 29.0], "elements": "Si Si O O Si O Si O Si Si O O O O O O Si O O Si O O Si O O O O O Si O O O O Si O O Si Si O O Si O Si Si O O Si Si O O O O O O Si O O O O O O O Si O O Si O Si Si O O Si O O O Hf Hf O Hf Hf O Hf Hf O O O O O O Hf O O O O O O O O O Hf Hf O O O Hf Hf O O O Hf O O O O Hf O Hf O O Hf Hf O Hf Hf Hf Hf O O O O O Hf O Hf O O O O O Hf O O O Hf Hg Dy O Dy Hg Hg O O O Hg O Dy O O O Dy O O", "tags": "101011110001111000100001101100000001100111100011101010011100011000010001112212221112122122111221222121121112122221211122121121211122221121211122111111111111111111", "positions_angstrom": [[4.99, 3.639, 15.974], [3.743, 7.962, 6.099], [6.589, 6.518, 15.454], [6.683, 7.696, 7.994], [6.355, 5.566, 14.172], [1.165, 7.811, 9.442], [6.041, 7.617, 11.761], [2.706, 5.639, 9.159], [7.82, 4.75, 7.152], [2.595, 2.684, 7.429], [5.491, 1.182, 6.266], [10.289, 0.807, 13.384], [1.483, 0.293, 18.156], [2.738, 10.347, 11.994], [6.775, 9.785, 9.807], [7.615, 5.301, 8.671], [2.109, 6.927, 8.409], [10.08, 1.79, 8.265], [6.178, 6.746, 10.418], [6.416, 6.373, 8.879], [4.412, 10.348, 8.228], [3.906, 3.559, 7.748], [4.159, 0.345, 6.691], [5.815, 6.594, 13.012], [3.67, 9.448, 19.471], [9.396, 4.462, 6.989], [7.565, 4.633, 13.633], [4.743, 0.662, 10.676], [6.806, 7.455, 6.382], [1.114, 6.364, 7.277], [6.284, 1.548, 8.762], [2.072, 2.208, 8.865], [2.573, 7.153, 5.247], [4.028, 4.717, 8.869], [5.128, 5.672, 8.216], [0.557, 3.618, 10.165], [10.032, 8.09, 9.529], [6.64, 1.864, 7.197], [7.368, 5.939, 6.127], [10.176, 4.305, 14.015], [9.599, 1.336, 12.034], [6.142, 2.479, 15.912], [7.948, 9.635, 10.934], [9.496, 8.738, 6.454], [3.752, 9.564, 5.799], [1.523, 3.654, 6.755], [4.355, 10.239, 11.938], [0.563, 2.174, 9.508], [4.536, 4.111, 10.251], [0.493, 5.216, 5.059], [5.136, 4.565, 14.633], [6.892, 3.44, 6.92], [8.967, 2.833, 12.26], [9.544, 8.254, 8.016], [1.056, 6.641, 5.685], [9.226, 6.964, 10.348], [9.422, 9.386, 10.304], [0.111, 1.235, 10.766], [3.296, 7.754, 7.664], [2.926, 1.389, 6.538], [8.011, 1.134, 6.799], [8.19, 0.481, 11.825], [8.794, 3.56, 13.709], [10.473, 7.84, 5.502], [5.292, 7.533, 5.767], [9.605, 1.288, 6.771], [10.063, 10.273, 6.389], [5.541, 0.266, 9.351], [0.107, 3.94, 6.051], [7.954, 8.522, 5.912], [10.096, 2.412, 5.663], [2.926, 10.031, 18.139], [8.231, 3.112, 19.094], [0.653, 9.675, 15.564], [2.076, 4.228, 21.839], [8.795, 0.727, 23.221], [7.956, 2.465, 17.131], [4.794, 7.733, 21.646], [3.549, 0.729, 23.231], [6.21, 2.479, 22.12], [6.0, 9.607, 15.801], [1.214, 7.823, 16.067], [10.179, 0.842, 15.406], [10.046, 4.231, 21.635], [9.752, 1.528, 17.503], [10.045, 0.73, 21.639], [4.845, 2.482, 23.597], [6.2, 9.463, 20.007], [4.794, 0.733, 21.643], [0.962, 5.979, 22.121], [6.881, 3.872, 18.308], [5.381, 4.622, 17.318], [0.525, 2.461, 19.941], [10.043, 7.73, 21.636], [2.075, 7.731, 21.841], [3.085, 3.921, 18.915], [10.093, 2.482, 23.595], [7.653, 9.48, 23.645], [7.652, 5.975, 23.65], [7.454, 9.481, 17.404], [6.209, 9.479, 22.123], [8.872, 6.002, 19.306], [0.898, 7.532, 18.079], [2.402, 2.479, 23.656], [9.858, 7.864, 19.319], [10.318, 0.561, 19.415], [3.857, 0.909, 17.992], [2.403, 9.48, 23.655], [0.645, 9.39, 20.08], [3.547, 7.729, 23.232], [7.324, 0.729, 21.829], [4.795, 4.237, 21.645], [2.074, 0.729, 21.842], [8.742, 4.366, 16.603], [0.962, 2.479, 22.124], [5.607, 2.532, 20.033], [9.901, 4.265, 19.583], [6.078, 6.026, 19.958], [10.094, 9.475, 23.595], [8.798, 7.726, 23.222], [2.017, 5.715, 18.428], [7.651, 2.477, 23.644], [5.282, 0.686, 19.427], [4.995, 7.81, 19.566], [0.961, 9.478, 22.124], [10.594, 4.845, 15.882], [7.325, 4.229, 21.83], [3.762, 6.382, 19.009], [6.793, 0.848, 18.097], [10.215, 6.703, 15.49], [7.321, 7.727, 21.837], [3.547, 4.229, 23.232], [10.093, 5.976, 23.592], [8.798, 4.226, 23.22], [0.811, 5.864, 20.047], [0.917, 2.485, 15.654], [4.844, 5.98, 23.607], [8.322, 10.575, 15.908], [2.401, 5.98, 23.652], [4.968, 4.373, 19.417], [8.847, 9.757, 19.039], [8.656, 7.871, 17.548], [4.846, 9.482, 23.601], [6.207, 5.977, 22.128], [3.399, 3.392, 11.77], [7.462, 6.032, 17.52], [8.5, 2.357, 14.822], [4.77, 7.919, 15.828], [2.405, 8.963, 13.368], [2.16, 2.771, 13.882], [5.953, 7.9, 17.775], [5.127, 0.261, 13.226], [3.082, 8.904, 16.998], [9.991, 5.194, 10.244], [1.969, 5.764, 16.441], [2.041, 2.458, 17.625], [3.502, 3.118, 16.15], [7.392, 8.512, 11.986], [2.755, 7.576, 14.734], [6.616, 0.73, 14.554], [4.781, 8.644, 11.675], [0.561, 4.239, 17.923]]}, "notes_on_the_results": {"known_limit": "Where our DFT code holds a lanthanide's 4f shell in the core, it uses pslibrary's PAW files with an added f projector. That projector was set by agreement with VASP, so a repeat in VASP isn't wholly independent. "}, "run_times": ["melt and quench of 2 cells with the learned potential PET-MAD, 64 runs (162 atoms): 2,277 to 5,205 s each on 4 vCPUs (AMD EPYC, Intel Xeon).", "r²SCAN relaxation in our DFT code, 122 runs (162 atoms): 187 to 1,549 s each on 16 vCPUs (AMD EPYC, Intel Xeon).", "HSE06 single point in our DFT code, 3 runs (162 atoms): 560 to 1,473 s each on 16 vCPUs (AMD EPYC, Intel Xeon)."]}